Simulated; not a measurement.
{"material": "amorphous SiO₂/largely crystalline HfO₂ with an oxide layer of 75% Ba and 25% Ta", "family": "dipole layers between amorphous silica and largely crystalline hafnia", "design": {"dopant": "Ta", "codopant": "Ba", "share": 75}, "added_cations_1e14_per_cm2": {"Ba": 5.44, "Ta": 1.81}, "method": "Learned potentials made this structure. NEP89 quenched the two films, and PET-MAD relaxed them, and then, with every mass set to 25 u, melted the middle of the stack at 5000 K, held it at 3200 K for 4.5 ps, cooled it to 1400 K in 9 ps and then to 100 K, and relaxed it. r²SCAN at 500 eV (PAW, Γ point, dipole correction) then relaxed it for up to 12 steps, towards 0.12 eV/Å. Atoms tagged 0 stayed where the potentials put them, and those tagged 2 moved as one body. The undoped stacks' and crystalline oxides' values were calculated beforehand in the DFT code, with the same PAW files. A threshold shift is the vacuum step of a blank, which is the same stack with a layer of HfO₂, less this stack's.", "check_against_measurements": "This method missed its check: for six elements, differences between mean shifts were 0.32 V off, where 0.25 was allowed and predicting no change gives 0.44. That supports a large change's direction, and not its size. The other quantities are unchecked. No measured shift was compared for Ba.", "limits": "There is no silicon channel, gate metal or fixed charge, and the layer was put at the interface by hand. The potentials have no explicit long-range electrostatics. PET-MAD's energies favour large dipoles more than r²SCAN's do, so it probably exaggerates differences between layers. The slab's free faces can set its gap. The melt's height is fixed by an assumed volume for each oxide, which the added thickness mostly repeats.", "note": "This is one small glass. Its step scatters from glass to glass by 0.6 to 1.2 V, depending on the layer, so only the mean of many is a prediction. A state's shares are as the DFT code divides it among the atoms, and another division would give other shares.", "zero_of_the_shifts": "The blank only adds HfO₂ to HfO₂, which should shift nothing, yet its vacuum step lies 0.26 ± 0.05 V from that of the stack with no layer, for an unknown cause. So the zero of these shifts is unsure by about that much, and those from the blank were mostly more negative than the measured ones.", "threshold_shift_of_all_cells_V": {"mean": -1.09, "standard_error": 0.079, "cells": 127, "mean_from_the_stack_with_no_layer": -0.825}, "r2SCAN": {"vacuum_step_hafnia_less_silica_eV": -0.1, "slab_gap_eV": 4.248, "highest_filled_state_shares": {"O": 0.95, "Si": 0.0, "Hf": 0.04, "Ba": 0.0, "Ta": 0.0}, "lowest_empty_state_shares": {"O": 0.56, "Si": 0.11, "Hf": 0.03, "Ba": 0.15, "Ta": 0.15}, "threshold_shift_V": -1.824, "largest_force_left_eV_per_angstrom": 0.113, "dopants": {"Ba": {"effective_coordination_number": 5.62, "oxygen_bond_angstrom": 2.72, "share_of_its_oxygens_on_Si": 0.53, "share_of_its_oxygens_on_Hf": 0.53}, "Ta": {"effective_coordination_number": 5.34, "oxygen_bond_angstrom": 1.973, "share_of_its_oxygens_on_Si": 0.3, "share_of_its_oxygens_on_Hf": 0.5}}, "Si_O_Si_bridges": 42, "oxygens_on_one_Si": 12, "O_O_bonds": 0}, "structure_from_the_learned_potentials": {"cell_angstrom": [10.5, 10.5, 30.0], "elements": "O O O O O Si O Si O O O O Si O Si O Si O Si O O O O Si O Si Si Si O Si O O O Si O Si Si O Si Si O O Si O O Si O Si O O O O O O O Si Si O O O O Si O O O O O O Si O O Si O O O O Hf O Hf Hf Hf Hf O O O O O O O Hf O O O O O O Hf O Hf Hf O O O O O O Hf O O O O Hf O Hf O O O Hf O Hf O O O O Hf O O O O O Hf Hf Hf O O Hf Hf O O Hf O Hf Hf Hf Ba Ba O O O Ta O O O Ba Ba O Ta O O O O Ba Ba", "tags": "1110100010101001100111111110100100011111110100100011001110100000010000101121112222212122212111212212111121221121212122222211221222121111121121121111111111111111111", "positions_angstrom": [[5.231, 0.985, 10.659], [2.631, 7.77, 10.08], [9.537, 6.099, 13.931], [7.817, 4.798, 8.14], [10.234, 3.739, 12.25], [1.522, 1.25, 6.389], [5.402, 3.393, 7.883], [4.64, 0.647, 6.52], [3.733, 8.56, 12.462], [2.52, 8.545, 5.569], [4.18, 4.31, 9.952], [1.077, 5.396, 6.87], [4.617, 10.498, 9.594], [9.558, 6.74, 8.101], [8.636, 4.002, 6.984], [9.381, 1.105, 9.528], [3.969, 7.876, 11.016], [3.071, 0.876, 6.275], [10.462, 2.067, 8.742], [1.362, 7.282, 13.096], [9.758, 8.707, 13.866], [8.145, 5.568, 16.081], [1.864, 9.82, 13.604], [0.286, 4.172, 10.856], [8.09, 1.306, 11.853], [10.21, 7.351, 13.132], [2.505, 8.352, 13.561], [1.106, 8.886, 6.286], [9.554, 4.917, 10.02], [4.436, 5.568, 5.888], [0.708, 10.421, 5.826], [0.706, 2.934, 9.874], [4.964, 9.688, 5.886], [10.241, 6.297, 6.682], [1.336, 2.779, 5.783], [8.149, 7.868, 11.206], [3.275, 4.929, 11.202], [5.003, 8.913, 10.233], [3.31, 2.666, 13.455], [9.166, 0.413, 11.051], [3.546, 3.914, 12.417], [1.712, 5.069, 10.87], [2.011, 4.146, 6.416], [9.625, 7.298, 11.63], [1.316, 8.785, 7.913], [4.153, 4.334, 8.368], [1.954, 1.853, 13.088], [5.995, 3.208, 6.358], [0.04, 7.7, 5.904], [4.352, 5.691, 7.508], [7.714, 6.848, 9.945], [10.236, 7.303, 16.164], [7.597, 3.036, 6.253], [9.241, 5.176, 6.014], [3.007, 10.257, 9.404], [0.919, 0.586, 13.261], [9.685, 5.897, 15.563], [9.753, 3.099, 7.724], [8.461, 9.444, 10.772], [5.626, 4.54, 5.494], [3.855, 8.33, 7.808], [4.02, 8.399, 6.178], [4.667, 7.1, 5.442], [5.421, 1.825, 5.754], [1.115, 1.322, 7.934], [7.032, 7.824, 12.346], [2.792, 3.655, 7.769], [5.012, 0.698, 8.104], [2.661, 8.774, 8.83], [3.067, 4.83, 5.374], [4.687, 1.784, 13.552], [8.626, 5.834, 9.069], [3.865, 5.253, 19.082], [5.78, 5.782, 20.906], [2.183, 2.101, 24.625], [10.435, 0.721, 14.549], [3.952, 9.84, 20.302], [2.147, 3.215, 20.337], [7.433, 8.499, 24.198], [2.181, 5.912, 23.103], [0.432, 8.5, 24.201], [0.433, 3.248, 24.2], [7.433, 7.026, 22.81], [9.012, 0.669, 20.925], [0.432, 9.75, 22.616], [5.184, 3.041, 17.221], [0.433, 1.777, 22.81], [5.684, 7.354, 24.624], [0.433, 4.5, 22.618], [5.418, 6.642, 18.879], [9.18, 9.793, 24.571], [5.496, 8.696, 16.113], [1.466, 9.452, 16.552], [2.225, 0.252, 20.922], [9.182, 2.101, 24.624], [10.495, 0.672, 18.735], [3.933, 8.498, 24.201], [7.432, 1.776, 22.81], [6.608, 9.871, 17.209], [5.682, 5.912, 23.102], [8.087, 2.965, 17.486], [0.882, 5.552, 18.876], [4.094, 7.857, 20.184], [7.337, 0.462, 18.873], [2.182, 7.352, 24.626], [4.4, 9.987, 18.345], [5.681, 0.663, 23.1], [9.182, 7.352, 24.626], [5.776, 3.164, 20.446], [3.369, 3.261, 14.965], [3.93, 4.498, 22.619], [0.331, 10.033, 20.366], [7.432, 9.749, 22.614], [3.966, 4.01, 20.604], [3.93, 9.748, 22.617], [9.231, 3.3, 20.064], [2.18, 9.794, 24.574], [2.182, 0.663, 23.101], [0.433, 7.027, 22.811], [9.182, 0.664, 23.099], [5.682, 2.103, 24.625], [5.682, 4.544, 24.576], [5.653, 0.094, 20.989], [9.18, 5.614, 20.992], [7.432, 3.248, 24.201], [3.932, 1.776, 22.811], [1.31, 8.523, 19.543], [3.932, 7.025, 22.814], [7.43, 4.499, 22.617], [2.179, 4.543, 24.577], [7.38, 4.406, 20.548], [9.183, 5.913, 23.101], [7.496, 9.693, 20.47], [3.807, 0.628, 15.992], [9.221, 8.722, 20.376], [3.424, 9.142, 16.66], [2.373, 6.91, 19.438], [9.182, 4.542, 24.574], [2.17, 5.721, 21.085], [8.883, 1.724, 18.908], [5.683, 9.794, 24.573], [0.516, 4.406, 20.491], [10.21, 9.38, 15.702], [3.932, 3.248, 24.202], [5.898, 6.703, 14.487], [6.786, 2.9, 10.38], [8.499, 9.492, 16.726], [0.118, 4.64, 15.846], [6.463, 3.664, 15.096], [4.965, 2.0, 15.624], [6.694, 8.34, 18.978], [6.482, 0.843, 15.752], [0.093, 0.358, 11.855], [6.176, 10.27, 12.844], [9.146, 3.004, 14.32], [4.166, 6.299, 11.442], [6.752, 4.25, 16.877], [3.234, 7.896, 14.905], [5.529, 5.792, 16.944], [3.396, 7.37, 17.73], [7.115, 5.302, 18.761], [2.529, 4.974, 16.62], [9.184, 7.03, 18.565]]}, "structure_after_r2SCAN": {"cell_angstrom": [10.5, 10.5, 30.0], "elements": "O O O O O Si O Si O O O O Si O Si O Si O Si O O O O Si O Si Si Si O Si O O O Si O Si Si O Si Si O O Si O O Si O Si O O O O O O O Si Si O O O O Si O O O O O O Si O O Si O O O O Hf O Hf Hf Hf Hf O O O O O O O Hf O O O O O O Hf O Hf Hf O O O O O O Hf O O O O Hf O Hf O O O Hf O Hf O O O O Hf O O O O O Hf Hf Hf O O Hf Hf O O Hf O Hf Hf Hf Ba Ba O O O Ta O O O Ba Ba O Ta O O O O Ba Ba", "tags": "1110100010101001100111111110100100011111110100100011001110100000010000101121112222212122212111212212111121221121212122222211221222121111121121121111111111111111111", "positions_angstrom": [[5.202, 1.007, 10.672], [2.632, 7.804, 10.098], [9.574, 6.232, 13.892], [7.817, 4.798, 8.14], [10.29, 3.777, 12.261], [1.522, 1.25, 6.389], [5.402, 3.393, 7.883], [4.64, 0.647, 6.52], [3.788, 8.614, 12.437], [2.52, 8.545, 5.569], [4.166, 4.335, 9.949], [1.077, 5.396, 6.87], [4.614, 10.522, 9.591], [9.558, 6.74, 8.101], [8.636, 4.002, 6.984], [9.368, 1.141, 9.52], [4.003, 7.932, 10.989], [3.071, 0.876, 6.275], [10.462, 2.067, 8.742], [1.406, 7.372, 13.033], [9.822, 8.839, 13.772], [8.187, 5.877, 16.074], [1.915, 9.918, 13.524], [0.299, 4.198, 10.846], [8.107, 1.308, 11.87], [10.253, 7.459, 13.07], [2.539, 8.441, 13.523], [1.106, 8.886, 6.286], [9.536, 4.916, 10.03], [4.436, 5.568, 5.888], [0.708, 10.421, 5.826], [0.708, 2.955, 9.861], [4.964, 9.688, 5.886], [10.241, 6.297, 6.682], [1.336, 2.779, 5.783], [8.183, 7.934, 11.156], [3.258, 5.023, 11.157], [5.025, 8.943, 10.179], [3.368, 2.832, 13.438], [9.195, 0.451, 11.043], [3.508, 4.096, 12.423], [1.7, 5.134, 10.789], [2.011, 4.146, 6.416], [9.658, 7.356, 11.575], [1.316, 8.785, 7.913], [4.153, 4.334, 8.368], [2.079, 1.933, 13.037], [5.995, 3.208, 6.358], [0.04, 7.7, 5.904], [4.352, 5.691, 7.508], [7.732, 6.883, 9.924], [10.364, 7.476, 16.083], [7.597, 3.036, 6.253], [9.241, 5.176, 6.014], [3.006, 10.265, 9.393], [0.992, 0.71, 13.185], [9.731, 6.08, 15.528], [9.753, 3.099, 7.724], [8.534, 9.485, 10.698], [5.626, 4.54, 5.494], [3.855, 8.33, 7.808], [4.02, 8.399, 6.178], [4.667, 7.1, 5.442], [5.421, 1.825, 5.754], [1.115, 1.322, 7.934], [7.06, 7.934, 12.288], [2.792, 3.655, 7.769], [5.012, 0.698, 8.104], [2.661, 8.774, 8.83], [3.067, 4.83, 5.374], [4.829, 2.084, 13.473], [8.626, 5.834, 9.069], [3.816, 5.609, 18.991], [5.732, 6.186, 20.805], [2.116, 2.529, 24.532], [10.505, 0.867, 14.463], [3.896, 10.216, 20.22], [2.096, 3.617, 20.299], [7.366, 8.927, 24.105], [2.114, 6.341, 23.01], [0.366, 8.928, 24.108], [0.366, 3.676, 24.107], [7.366, 7.454, 22.717], [8.943, 1.073, 20.82], [0.365, 10.178, 22.523], [5.273, 3.313, 17.182], [0.366, 2.205, 22.717], [5.617, 7.782, 24.531], [0.366, 4.928, 22.524], [5.364, 7.009, 18.809], [9.114, 10.221, 24.478], [5.558, 9.034, 15.947], [1.543, 9.709, 16.438], [2.162, 0.625, 20.817], [9.115, 2.529, 24.531], [10.479, 1.043, 18.647], [3.866, 8.927, 24.108], [7.365, 2.204, 22.717], [6.715, 10.145, 17.093], [5.615, 6.34, 23.009], [8.13, 3.322, 17.424], [0.86, 5.912, 18.761], [4.033, 8.237, 20.108], [7.358, 0.798, 18.716], [2.115, 7.78, 24.533], [4.325, 10.309, 18.26], [5.614, 1.091, 23.007], [9.115, 7.78, 24.532], [5.733, 3.566, 20.378], [3.405, 3.446, 14.941], [3.863, 4.926, 22.526], [0.288, 10.389, 20.282], [7.365, 10.178, 22.521], [3.92, 4.402, 20.536], [3.864, 10.177, 22.524], [9.193, 3.698, 20.017], [2.113, 10.222, 24.481], [2.115, 1.092, 23.008], [0.366, 7.455, 22.718], [9.116, 1.092, 23.006], [5.615, 2.531, 24.532], [5.615, 4.972, 24.483], [5.596, 0.494, 20.871], [9.122, 6.032, 20.892], [7.365, 3.676, 24.108], [3.866, 2.204, 22.718], [1.211, 8.866, 19.425], [3.865, 7.453, 22.721], [7.363, 4.928, 22.524], [2.112, 4.971, 24.484], [7.347, 4.79, 20.48], [9.116, 6.341, 23.008], [7.432, 10.091, 20.372], [3.957, 0.885, 15.85], [9.146, 9.118, 20.304], [3.506, 9.447, 16.567], [2.325, 7.284, 19.324], [9.115, 4.97, 24.481], [2.099, 6.155, 20.986], [8.888, 2.092, 18.88], [5.616, 10.222, 24.48], [0.476, 4.81, 20.409], [10.296, 9.539, 15.604], [3.866, 3.676, 24.108], [5.914, 6.885, 14.43], [6.767, 2.919, 10.484], [8.571, 9.673, 16.612], [0.123, 4.791, 15.798], [6.477, 4.015, 15.045], [5.082, 2.31, 15.568], [6.661, 8.711, 18.849], [6.627, 1.166, 15.651], [0.154, 0.457, 11.791], [6.157, 10.372, 12.95], [9.154, 3.117, 14.392], [4.206, 6.358, 11.374], [6.774, 4.589, 16.862], [3.251, 8.004, 14.878], [5.518, 6.106, 16.873], [3.467, 7.709, 17.665], [7.094, 5.658, 18.68], [2.536, 5.358, 16.483], [9.163, 7.398, 18.507]]}, "run_times": ["melt and quench of 2 cells with the learned potential PET-MAD, 64 runs (163 atoms): 2,052 to 5,131 s each on 4 vCPUs (AMD EPYC, Intel Xeon).", "r²SCAN relaxation, 128 runs (163 atoms): 124 to 1,197 s each on 16 vCPUs (AMD EPYC, Intel Xeon).", "HSE06 single point, 4 runs (163 atoms): 412 to 1,347 s each on 16 vCPUs (AMD EPYC, Intel Xeon)."]}